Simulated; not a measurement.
{"formula": "LaPS", "space_group": "Pnma", "property": "self-trapping of a carrier as a small polaron", "of": {"carrier": "hole"}, "method": {"name": "r²SCAN supercell at one k-point, searched from several distortions in PBEsol, with the carrier's self-interaction avoided by taking its energy from an orbital of the distorted, neutral cell and its forces from a run with a twentieth of it", "program": "VASP 6.6.1, with our DFT code for the permittivities", "known_error": "In 34 cases in oxides and halides, of which only three were free holes, it agreed with measurement on whether a carrier traps itself."}, "notes": ["A starting distortion around a single atom was calculated for P and La, and for no other element.", "Only a few of the crystal's bonds and sites were distorted, so a trap elsewhere isn't ruled out."], "caution": "The crystal's structure or ground state is in some doubt; see the notes after the results.", "structure": {"cell": {"a": 5.737, "b": 5.636, "c": 17.342}, "sites": [["La", "4c", 0.0163, 0.25, 0.1374], ["La", "4c", 0.483, 0.25, 0.8504], ["P", "8d", 0.1879, 0.0497, 0.503], ["S", "4c", 0.0144, 0.25, 0.311], ["S", "4c", 0.4876, 0.25, 0.6801]], "relaxed_in": "r²SCAN", "starting_structure": "a calculated one from the Materials Project"}, "values": {"trapping_energy_eV": 0.0}, "ground_state": {"method": "r²SCAN", "program": "our DFT code", "energy_above_hull_meV_per_atom": 0, "magnetic_order": "none"}, "notes_on_the_results": {"notes": ["The supercell has 96 atoms, and its images lie 11.5 Å apart. In that cell, at one mean-value k-point, away from Γ, VASP relaxed seven starting distortions with PBEsol, and then with r²SCAN the two lowest that stayed localised and the likeliest that didn't. In r²SCAN, at that k-point, the undistorted cell's highest filled orbital is 52% on P, 42% on La and 6% on S, counting only what lies within spheres about the atoms.", "No self-trapped hole was found. PBEsol kept the hole on and around one P (one with 4 La and 2 P neighbours), but in r²SCAN it spread too far to count as localised. So the trapping energy is given as 0. A large polaron, wider than the cell, isn't ruled out.", "The remaining notes are on the crystal's structure and ground state.", "Learned potentials relaxed some other structures of this formula and put them higher, and DFT didn't calculate them, so one may still be lower.", "In r²SCAN, a gap as narrow as this crystal's is often half the real one, or less."]}, "run_times": {"this_property": ["Our DFT code, r²SCAN single point (24 atoms, 18 k-points): 19 s on 4 vCPUs (AMD EPYC).", "Our DFT code, r²SCAN DFPT Γ-point phonons, permittivity and Born charges with their ground state (24 atoms, 50 k-points, further k-points of its own for the field's response): 3.5 min on 16 vCPUs (AMD EPYC).", "pydefect, finite-size charge corrections, 8 runs: 2 to 4 s each on 4 vCPUs, summing to 28 s."]}}